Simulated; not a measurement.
{"material": "amorphous Sc₀.₉Ca₀.₁O₁.₄₅ on GaN", "family": "amorphous insulators on GaN and silicon carbide", "design": {"channel": "GaN", "host": "Sc", "guest": "Ca", "share": 0.1, "nitrogen": 0}, "what": "one periodic stack of amorphous Sc₀.₉Ca₀.₁O₁.₄₅ and GaN(0001), with two interfaces", "formula": "Ca5Ga120Sc42H18N120O77", "method": "Quenched from the melt with the learned potential PET-MAD, and partly relaxed in r²SCAN with the channel's inner planes held. The barriers use this stack's line-up, HSE06 edges for the channel, and dielectric-dependent PBE0 edges for the vibrating glass. The channel is two mirrored halves, whose backs are capped with hydrogen and face each other across a gap.", "check_against_measurements": {"summary": "Barriers for holes were compared with 18 photoemission values from three groups, mostly of simple oxides on GaN. A change of insulator within one group's values was 0.63 eV off, against 1.03 eV for predicting no change, but among the metal oxides alone it was hardly better than predicting no change. Barriers for electrons failed the same check (1.6 eV off, no better than no change), and oxynitrides, the interface's own dipole and the other properties are unchecked.", "properties": {"barrier for holes": {"bar": "missed, with an error in a change of 0.63 eV, where 0.5 was allowed and predicting no change gives 1.03", "least_change_taken_as_resolved": "0.65 eV"}}, "failed": {"barrier for electrons": "an error in a change of 1.63 eV, against a bar of 0.50 and 1.60 for predicting no change"}}, "known_limit": "Against 12 measured cases on GaN and SiC, ten of this method's conduction edges were within about 0.8 eV, as often high as low. MgO's was about 3 eV too low, and that of an oxide of Al and Ti 1.5 eV too high. So a change in the barrier for electrons between insulators was no better than predicting none.", "caveats": ["By our own rule, a cell is partly crystallised if its cations' strongest Bragg peak is over half a perfect crystal's. Glassy ones have 0.15 to 0.4 of it, and some lie between.", "The hybrid's gaps of these glasses can miss those of real films by about 2 eV either way. Silica's is 9.9 eV against a measured 8.9 (Afanas'ev and Stesmans, 2000), and MgO's barriers on GaN are 2.3 eV for holes and 0.1 for electrons, against a measured 1.2 and 2.8 (Supardan and colleagues, 2019)."], "quench_ps": 13.8, "partly_crystallised": false, "strongest_bragg_peak_of_the_cations": 0.39, "barriers_ev": {"electrons": 1.775, "holes": 1.142}, "r2scan_gap_at_one_k_point_ev": 2.258, "largest_force_left_ev_angstrom": 0.034, "structure_from_learned_potential": {"lattice_angstrom": [[9.567, 5.524, 0.0], [-9.567, 5.524, 0.0], [0.0, 0.0, 47.041]], "sites_fractional": [["Ga", 0.9927, 0.4939, 0.5957], ["Ga", 0.1662, 0.8369, 0.5957], ["Ga", 0.9985, 1.0, 0.5961], ["Ga", 0.1643, 0.3318, 0.5965], ["Ga", 0.3335, 0.6647, 0.5966], ["Ga", 0.3307, 0.1649, 0.5979], ["Ga", 0.4975, 0.4976, 0.5982], ["Ga", 0.6621, 0.8306, 0.5972], ["Ga", 0.496, 0.9963, 0.5966], ["Ga", 0.6625, 0.3308, 0.5965], ["Ga", 0.8311, 0.6641, 0.5963], ["Ga", 0.8306, 0.1644, 0.5956], ["N", 0.1636, 0.6639, 0.5839], ["N", 0.3342, 0.0024, 0.5824], ["N", 0.1657, 0.1659, 0.5832], ["N", 0.3318, 0.4978, 0.5831], ["N", 0.4977, 0.8317, 0.5828], ["N", 0.4965, 0.3314, 0.5834], ["N", 0.6632, 0.664, 0.5835], ["N", 0.8294, 0.9969, 0.5829], ["N", 0.6627, 0.1643, 0.5829], ["N", 0.8287, 0.4974, 0.5825], ["N", 0.9968, 0.8318, 0.5826], ["N", 0.9983, 0.331, 0.5823], ["Ga", 0.1666, 0.6663, 0.5417], ["Ga", 0.334, 0.001, 0.5412], ["Ga", 0.167, 0.1667, 0.5415], ["Ga", 0.3335, 0.4996, 0.5416], ["Ga", 0.5, 0.8333, 0.5413], ["Ga", 0.4993, 0.3331, 0.5418], ["Ga", 0.6658, 0.666, 0.5418], ["Ga", 0.8327, 0.9993, 0.5414], ["Ga", 0.6659, 0.1664, 0.5414], ["Ga", 0.8325, 0.4996, 0.5411], ["Ga", 0.9995, 0.8331, 0.5412], ["Ga", 0.0001, 0.333, 0.541], ["N", 0.0, 0.5, 0.5276], ["N", 0.1667, 0.8333, 0.5276], ["N", 0.0, 0.0, 0.5276], ["N", 0.1667, 0.3333, 0.5276], ["N", 0.3333, 0.6667, 0.5276], ["N", 0.3333, 0.1667, 0.5276], ["N", 0.5, 0.5, 0.5276], ["N", 0.6667, 0.8333, 0.5276], ["N", 0.5, 0.0, 0.5276], ["N", 0.6667, 0.3333, 0.5276], ["N", 0.8333, 0.6667, 0.5276], ["N", 0.8333, 0.1667, 0.5276], ["Ga", 0.0, 0.5, 0.486], ["Ga", 0.1667, 0.8333, 0.486], ["Ga", 0.0, 0.0, 0.486], ["Ga", 0.1667, 0.3333, 0.486], ["Ga", 0.3333, 0.6667, 0.486], ["Ga", 0.3333, 0.1667, 0.486], ["Ga", 0.5, 0.5, 0.486], ["Ga", 0.6667, 0.8333, 0.486], ["Ga", 0.5, 0.0, 0.486], ["Ga", 0.6667, 0.3333, 0.486], ["Ga", 0.8333, 0.6667, 0.486], ["Ga", 0.8333, 0.1667, 0.486], ["N", 0.1667, 0.6667, 0.4724], ["N", 0.3333, 1.0, 0.4724], ["N", 0.1667, 0.1667, 0.4724], ["N", 0.3333, 0.5, 0.4724], ["N", 0.5, 0.8333, 0.4724], ["N", 0.5, 0.3333, 0.4724], ["N", 0.6667, 0.6667, 0.4724], ["N", 0.8333, 1.0, 0.4724], ["N", 0.6667, 0.1667, 0.4724], ["N", 0.8333, 0.5, 0.4724], ["N", 0.0, 0.8333, 0.4724], ["N", 1.0, 0.3333, 0.4724], ["Ga", 0.1667, 0.6667, 0.4308], ["Ga", 0.3333, 1.0, 0.4308], ["Ga", 0.1667, 0.1667, 0.4308], ["Ga", 0.3333, 0.5, 0.4308], ["Ga", 0.5, 0.8333, 0.4308], ["Ga", 0.5, 0.3333, 0.4308], ["Ga", 0.6667, 0.6667, 0.4308], ["Ga", 0.8333, 1.0, 0.4308], ["Ga", 0.6667, 0.1667, 0.4308], ["Ga", 0.8333, 0.5, 0.4308], ["Ga", 0.0, 0.8333, 0.4308], ["Ga", 1.0, 0.3333, 0.4308], ["N", 0.0, 0.5, 0.4172], ["N", 0.1667, 0.8333, 0.4172], ["N", 0.0, 0.0, 0.4172], ["N", 0.1667, 0.3333, 0.4172], ["N", 0.3333, 0.6667, 0.4172], ["N", 0.3333, 0.1667, 0.4172], ["N", 0.5, 0.5, 0.4172], ["N", 0.6667, 0.8333, 0.4172], ["N", 0.5, 0.0, 0.4172], ["N", 0.6667, 0.3333, 0.4172], ["N", 0.8333, 0.6667, 0.4172], ["N", 0.8333, 0.1667, 0.4172], ["Ga", 0.0, 0.5, 0.3756], ["Ga", 0.1667, 0.8333, 0.3756], ["Ga", 0.0, 0.0, 0.3756], ["Ga", 0.1667, 0.3333, 0.3756], ["Ga", 0.3333, 0.6667, 0.3756], ["Ga", 0.3333, 0.1667, 0.3756], ["Ga", 0.5, 0.5, 0.3756], ["Ga", 0.6667, 0.8333, 0.3756], ["Ga", 0.5, 0.0, 0.3756], ["Ga", 0.6667, 0.3333, 0.3756], ["Ga", 0.8333, 0.6667, 0.3756], ["Ga", 0.8333, 0.1667, 0.3756], ["N", 0.1667, 0.6667, 0.362], ["N", 0.3333, 1.0, 0.362], ["N", 0.1667, 0.1667, 0.362], ["N", 0.3333, 0.5, 0.362], ["N", 0.5, 0.8333, 0.362], ["N", 0.5, 0.3333, 0.362], ["N", 0.6667, 0.6667, 0.362], ["N", 0.8333, 1.0, 0.362], ["N", 0.6667, 0.1667, 0.362], ["N", 0.8333, 0.5, 0.362], ["N", 0.0, 0.8333, 0.362], ["N", 1.0, 0.3333, 0.362], ["H", 0.3333, 1.0, 0.3403], ["H", 0.1667, 0.1667, 0.3403], ["H", 0.3333, 0.5, 0.3403], ["H", 0.5, 0.8333, 0.3403], ["H", 0.6667, 0.6667, 0.3403], ["H", 0.6667, 0.1667, 0.3403], ["H", 0.8333, 0.5, 0.3403], ["H", 0.0, 0.8333, 0.3403], ["H", 1.0, 0.3333, 0.3403], ["Ga", 0.007, 0.5026, 0.0004], ["Ga", 0.1725, 0.8336, 0.9987], ["Ga", 0.0115, 0.0044, 0.9999], ["Ga", 0.1728, 0.3355, 0.9993], ["Ga", 0.3375, 0.6683, 0.0009], ["Ga", 0.3422, 0.1731, 0.9976], ["Ga", 0.5073, 0.4983, 0.9997], ["Ga", 0.6731, 0.8346, 0.0018], ["Ga", 0.5048, 0.0021, 0.0071], ["Ga", 0.6746, 0.3397, 0.998], ["Ga", 0.843, 0.6715, 0.9986], ["Ga", 0.8415, 0.1709, 0.9991], ["N", 0.1721, 0.6689, 0.014], ["N", 0.3375, 0.0038, 0.0127], ["N", 0.1761, 0.1708, 0.0134], ["N", 0.3402, 0.502, 0.0132], ["N", 0.5045, 0.8351, 0.0148], ["N", 0.5073, 0.3336, 0.0135], ["N", 0.6739, 0.6668, 0.0135], ["N", 0.8414, 0.0037, 0.0131], ["N", 0.6728, 0.1708, 0.0126], ["N", 0.84, 0.5027, 0.0132], ["N", 0.0082, 0.8369, 0.0136], ["N", 0.006, 0.3361, 0.0138], ["Ga", 0.1669, 0.6669, 0.0553], ["Ga", 0.3315, 0.0006, 0.0554], ["Ga", 0.168, 0.1674, 0.0548], ["Ga", 0.3341, 0.4995, 0.0549], ["Ga", 0.5002, 0.8319, 0.0565], ["Ga", 0.5007, 0.3331, 0.0548], ["Ga", 0.6678, 0.6658, 0.055], ["Ga", 0.8352, 0.001, 0.0549], ["Ga", 0.6696, 0.1697, 0.0555], ["Ga", 0.8342, 0.5008, 0.0547], ["Ga", 0.0005, 0.8335, 0.0549], ["Ga", 0.0014, 0.3341, 0.0551], ["N", 0.0, 0.5, 0.0688], ["N", 0.1667, 0.8333, 0.0688], ["N", 0.0, 0.0, 0.0688], ["N", 0.1667, 0.3333, 0.0688], ["N", 0.3333, 0.6667, 0.0688], ["N", 0.3333, 0.1667, 0.0688], ["N", 0.5, 0.5, 0.0688], ["N", 0.6667, 0.8333, 0.0688], ["N", 0.5, 0.0, 0.0688], ["N", 0.6667, 0.3333, 0.0688], ["N", 0.8333, 0.6667, 0.0688], ["N", 0.8333, 0.1667, 0.0688], ["Ga", 0.0, 0.5, 0.1104], ["Ga", 0.1667, 0.8333, 0.1104], ["Ga", 0.0, 0.0, 0.1104], ["Ga", 0.1667, 0.3333, 0.1104], ["Ga", 0.3333, 0.6667, 0.1104], ["Ga", 0.3333, 0.1667, 0.1104], ["Ga", 0.5, 0.5, 0.1104], ["Ga", 0.6667, 0.8333, 0.1104], ["Ga", 0.5, 0.0, 0.1104], ["Ga", 0.6667, 0.3333, 0.1104], ["Ga", 0.8333, 0.6667, 0.1104], ["Ga", 0.8333, 0.1667, 0.1104], ["N", 0.1667, 0.6667, 0.124], ["N", 0.3333, 1.0, 0.124], ["N", 0.1667, 0.1667, 0.124], ["N", 0.3333, 0.5, 0.124], ["N", 0.5, 0.8333, 0.124], ["N", 0.5, 0.3333, 0.124], ["N", 0.6667, 0.6667, 0.124], ["N", 0.8333, 1.0, 0.124], ["N", 0.6667, 0.1667, 0.124], ["N", 0.8333, 0.5, 0.124], ["N", 0.0, 0.8333, 0.124], ["N", 1.0, 0.3333, 0.124], ["Ga", 0.1667, 0.6667, 0.1656], ["Ga", 0.3333, 1.0, 0.1656], ["Ga", 0.1667, 0.1667, 0.1656], ["Ga", 0.3333, 0.5, 0.1656], ["Ga", 0.5, 0.8333, 0.1656], ["Ga", 0.5, 0.3333, 0.1656], ["Ga", 0.6667, 0.6667, 0.1656], ["Ga", 0.8333, 1.0, 0.1656], ["Ga", 0.6667, 0.1667, 0.1656], ["Ga", 0.8333, 0.5, 0.1656], ["Ga", 0.0, 0.8333, 0.1656], ["Ga", 1.0, 0.3333, 0.1656], ["N", 0.0, 0.5, 0.1792], ["N", 0.1667, 0.8333, 0.1792], ["N", 0.0, 0.0, 0.1792], ["N", 0.1667, 0.3333, 0.1792], ["N", 0.3333, 0.6667, 0.1792], ["N", 0.3333, 0.1667, 0.1792], ["N", 0.5, 0.5, 0.1792], ["N", 0.6667, 0.8333, 0.1792], ["N", 0.5, 0.0, 0.1792], ["N", 0.6667, 0.3333, 0.1792], ["N", 0.8333, 0.6667, 0.1792], ["N", 0.8333, 0.1667, 0.1792], ["Ga", 0.0, 0.5, 0.2208], ["Ga", 0.1667, 0.8333, 0.2208], ["Ga", 0.0, 0.0, 0.2208], ["Ga", 0.1667, 0.3333, 0.2208], ["Ga", 0.3333, 0.6667, 0.2208], ["Ga", 0.3333, 0.1667, 0.2208], ["Ga", 0.5, 0.5, 0.2208], ["Ga", 0.6667, 0.8333, 0.2208], ["Ga", 0.5, 0.0, 0.2208], ["Ga", 0.6667, 0.3333, 0.2208], ["Ga", 0.8333, 0.6667, 0.2208], ["Ga", 0.8333, 0.1667, 0.2208], ["N", 0.1667, 0.6667, 0.2345], ["N", 0.3333, 1.0, 0.2345], ["N", 0.1667, 0.1667, 0.2345], ["N", 0.3333, 0.5, 0.2345], ["N", 0.5, 0.8333, 0.2345], ["N", 0.5, 0.3333, 0.2345], ["N", 0.6667, 0.6667, 0.2345], ["N", 0.8333, 1.0, 0.2345], ["N", 0.6667, 0.1667, 0.2345], ["N", 0.8333, 0.5, 0.2345], ["N", 0.0, 0.8333, 0.2345], ["N", 1.0, 0.3333, 0.2345], ["H", 0.3333, 1.0, 0.2561], ["H", 0.1667, 0.1667, 0.2561], ["H", 0.3333, 0.5, 0.2561], ["H", 0.5, 0.8333, 0.2561], ["H", 0.6667, 0.6667, 0.2561], ["H", 0.6667, 0.1667, 0.2561], ["H", 0.8333, 0.5, 0.2561], ["H", 0.0, 0.8333, 0.2561], ["H", 1.0, 0.3333, 0.2561], ["O", 0.0103, 0.1704, 0.9113], ["O", 0.8294, 0.6629, 0.6361], ["Sc", 0.7322, 0.3255, 0.8818], ["O", 0.0931, 0.0591, 0.8446], ["O", 0.9497, 0.1814, 0.7418], ["Sc", 0.1215, 0.3281, 0.7169], ["Sc", 0.5334, 0.6887, 0.7301], ["O", 0.0209, 0.5052, 0.9602], ["O", 0.1873, 0.8571, 0.6338], ["O", 0.4149, 0.0104, 0.7914], ["Sc", 0.5074, 0.6613, 0.9454], ["O", 0.0804, 0.4781, 0.7369], ["O", 0.8499, 0.1804, 0.9603], ["O", 0.0217, 0.9424, 0.7464], ["Sc", 0.032, 0.843, 0.7119], ["Sc", 0.1057, 0.7634, 0.8711], ["Ca", 0.2372, 0.5065, 0.7817], ["Sc", 0.6634, 0.1516, 0.6578], ["O", 0.347, 0.678, 0.9616], ["O", 0.1554, 0.3302, 0.6364], ["O", 0.9696, 0.4778, 0.6352], ["O", 0.5366, 0.2124, 0.8993], ["O", 0.005, 0.5294, 0.7908], ["O", 0.0617, 0.7049, 0.9119], ["O", 0.669, 0.0012, 0.683], ["O", 0.0071, 0.1825, 0.6859], ["Sc", 0.3194, 0.9881, 0.6626], ["O", 0.2054, 0.3875, 0.8584], ["Sc", 0.7206, 0.6844, 0.8839], ["O", 0.1688, 0.9966, 0.6859], ["Sc", 0.056, 0.1124, 0.77], ["O", 0.5455, 0.0732, 0.7401], ["Sc", 0.8332, 0.8333, 0.653], ["O", 0.8374, 0.6544, 0.7963], ["Sc", 0.149, 0.1446, 0.6629], ["O", 0.9931, 0.0001, 0.6354], ["Sc", 0.3886, 0.9049, 0.7551], ["O", 0.6874, 0.3654, 0.9591], ["O", 0.1563, 0.4858, 0.6844], ["Sc", 0.6117, 0.2522, 0.7149], ["O", 0.8987, 0.9745, 0.796], ["Sc", 0.5282, 0.3475, 0.9328], ["O", 0.9165, 0.7179, 0.8562], ["Sc", 0.989, 0.0155, 0.8836], ["Sc", 0.3289, 0.4927, 0.6606], ["Sc", 0.5925, 0.1887, 0.7771], ["O", 0.3768, 0.2265, 0.8438], ["Sc", 0.899, 0.5558, 0.8281], ["O", 0.721, 0.4232, 0.8468], ["O", 0.4406, 0.6572, 0.6917], ["O", 0.6561, 0.3294, 0.6363], ["Sc", 0.0038, 0.3254, 0.9371], ["O", 0.5406, 0.666, 0.9053], ["O", 0.3462, 0.6628, 0.6361], ["Sc", 0.5387, 0.4133, 0.8321], ["Sc", 0.275, 0.0219, 0.8191], ["O", 0.7773, 0.3546, 0.747], ["O", 0.2436, 0.3456, 0.7493], ["O", 0.8618, 0.2684, 0.8601], ["O", 0.3251, 0.8212, 0.6841], ["Sc", 0.3717, 0.4881, 0.8859], ["O", 0.1978, 0.5154, 0.9091], ["O", 0.3543, 0.3189, 0.9069], ["O", 0.3095, 0.3248, 0.6829], ["O", 0.8798, 0.6848, 0.96], ["Sc", 0.8512, 0.518, 0.9361], ["Sc", 0.9211, 0.4929, 0.7178], ["Ca", 0.1504, 0.6659, 0.6533], ["Sc", 0.8126, 0.4987, 0.6599], ["O", 0.5194, 0.3023, 0.7439], ["O", 0.0592, 0.2773, 0.7987], ["O", 0.3236, 0.1606, 0.638], ["O", 0.6586, 0.438, 0.6893], ["O", 0.5454, 0.5491, 0.8599], ["O", 0.9877, 0.641, 0.6877], ["Sc", 0.3951, 0.3347, 0.7703], ["Sc", 0.2093, 0.2661, 0.8267], ["O", 0.1042, 0.8436, 0.8084], ["O", 0.5888, 0.581, 0.7555], ["O", 0.7582, 0.1945, 0.7938], ["O", 0.8759, 0.8461, 0.9098], ["O", 0.0326, 0.0089, 0.9605], ["Sc", 0.0502, 0.4185, 0.8745], ["Sc", 0.4869, 0.3299, 0.6631], ["O", 0.2396, 0.1543, 0.7906], ["O", 0.8996, 0.3941, 0.9094], ["O", 0.3577, 0.1959, 0.9586], ["O", 0.1608, 0.323, 0.9603], ["Sc", 0.0359, 0.7136, 0.7741], ["O", 0.2789, 0.9471, 0.8598], ["Sc", 0.985, 0.3216, 0.6582], ["O", 0.1613, 0.0233, 0.9068], ["Sc", 0.7077, 0.4964, 0.7624], ["O", 0.1841, 0.8257, 0.96], ["O", 0.689, 0.8721, 0.7363], ["O", 0.4991, 0.1564, 0.6803], ["Ca", 0.8318, 0.988, 0.9397], ["O", 0.6595, 0.8227, 0.6368], ["O", 0.8201, 0.9025, 0.8569], ["Sc", 0.505, 0.828, 0.6627], ["Sc", 0.9237, 0.3199, 0.772], ["Sc", 0.1846, 0.6561, 0.9379], ["O", 0.4794, 0.4774, 0.6374], ["O", 0.8681, 0.8673, 0.6938], ["Sc", 0.9362, 0.8698, 0.8266], ["O", 0.8282, 0.1786, 0.6345], ["O", 0.3765, 0.7073, 0.7488], ["O", 0.3761, 0.4302, 0.8059], ["O", 0.4985, 0.9882, 0.6367], ["Ca", 0.8039, 0.8027, 0.7641], ["Sc", 0.1933, 0.1877, 0.9362], ["Sc", 0.346, 0.1291, 0.8825], ["O", 0.826, 0.3279, 0.6855], ["Ca", 0.8395, 0.1071, 0.8271], ["O", 0.6558, 0.8289, 0.9633], ["Sc", 0.8219, 0.0185, 0.7094], ["Sc", 0.0372, 0.85, 0.9366], ["O", 0.8916, 0.641, 0.741], ["Sc", 0.2492, 0.6647, 0.7132], ["O", 0.7096, 0.5032, 0.9074], ["O", 0.0654, 0.5842, 0.8534], ["O", 0.588, 0.3605, 0.7941], ["O", 0.188, 0.7935, 0.74], ["O", 0.5135, 0.4974, 0.9603]]}, "structure_after_r2scan": {"lattice_angstrom": [[9.567, 5.524, 0.0], [-9.567, 5.524, 0.0], [0.0, 0.0, 47.041]], "sites_fractional": [["Ga", 0.9939, 0.4944, 0.5951], ["Ga", 0.1664, 0.8371, 0.596], ["Ga", 0.9996, 0.0014, 0.5964], ["Ga", 0.1655, 0.3322, 0.5971], ["Ga", 0.3346, 0.6646, 0.5968], ["Ga", 0.3303, 0.1642, 0.5978], ["Ga", 0.498, 0.4982, 0.5977], ["Ga", 0.662, 0.8314, 0.5964], ["Ga", 0.496, 0.9965, 0.5974], ["Ga", 0.6623, 0.3299, 0.5959], ["Ga", 0.8317, 0.6645, 0.5958], ["Ga", 0.8302, 0.1641, 0.5958], ["N", 0.1647, 0.6646, 0.5839], ["N", 0.3343, 0.0019, 0.5827], ["N", 0.1663, 0.1667, 0.5832], ["N", 0.3319, 0.4978, 0.5831], ["N", 0.4973, 0.8324, 0.5827], ["N", 0.4963, 0.331, 0.5833], ["N", 0.664, 0.6646, 0.5832], ["N", 0.8306, 0.9978, 0.5828], ["N", 0.6625, 0.1635, 0.583], ["N", 0.8291, 0.4972, 0.5824], ["N", 0.9976, 0.8329, 0.5827], ["N", 0.9988, 0.3306, 0.5825], ["Ga", 0.1669, 0.6667, 0.5418], ["Ga", 0.3342, 0.0011, 0.5415], ["Ga", 0.1671, 0.1669, 0.5417], ["Ga", 0.3332, 0.4996, 0.5417], ["Ga", 0.4997, 0.8336, 0.5414], ["Ga", 0.499, 0.333, 0.5418], ["Ga", 0.6659, 0.6661, 0.5416], ["Ga", 0.833, 0.9996, 0.5414], ["Ga", 0.6657, 0.1659, 0.5415], ["Ga", 0.8325, 0.4997, 0.541], ["Ga", 0.9997, 0.8335, 0.5413], ["Ga", 0.0003, 0.3328, 0.5412], ["N", 0.0, 0.5, 0.5276], ["N", 0.1667, 0.8333, 0.5276], ["N", 0.0, 0.0, 0.5276], ["N", 0.1667, 0.3333, 0.5276], ["N", 0.3333, 0.6667, 0.5276], ["N", 0.3333, 0.1667, 0.5276], ["N", 0.5, 0.5, 0.5276], ["N", 0.6667, 0.8333, 0.5276], ["N", 0.5, 0.0, 0.5276], ["N", 0.6667, 0.3333, 0.5276], ["N", 0.8333, 0.6667, 0.5276], ["N", 0.8333, 0.1667, 0.5276], ["Ga", 0.0, 0.5, 0.486], ["Ga", 0.1667, 0.8333, 0.486], ["Ga", 0.0, 0.0, 0.486], ["Ga", 0.1667, 0.3333, 0.486], ["Ga", 0.3333, 0.6667, 0.486], ["Ga", 0.3333, 0.1667, 0.486], ["Ga", 0.5, 0.5, 0.486], ["Ga", 0.6667, 0.8333, 0.486], ["Ga", 0.5, 0.0, 0.486], ["Ga", 0.6667, 0.3333, 0.486], ["Ga", 0.8333, 0.6667, 0.486], ["Ga", 0.8333, 0.1667, 0.486], ["N", 0.1667, 0.6667, 0.4724], ["N", 0.3333, 1.0, 0.4724], ["N", 0.1667, 0.1667, 0.4724], ["N", 0.3333, 0.5, 0.4724], ["N", 0.5, 0.8333, 0.4724], ["N", 0.5, 0.3333, 0.4724], ["N", 0.6667, 0.6667, 0.4724], ["N", 0.8333, 1.0, 0.4724], ["N", 0.6667, 0.1667, 0.4724], ["N", 0.8333, 0.5, 0.4724], ["N", 0.0, 0.8333, 0.4724], ["N", 1.0, 0.3333, 0.4724], ["Ga", 0.1667, 0.6667, 0.4308], ["Ga", 0.3333, 1.0, 0.4308], ["Ga", 0.1667, 0.1667, 0.4308], ["Ga", 0.3333, 0.5, 0.4308], ["Ga", 0.5, 0.8333, 0.4308], ["Ga", 0.5, 0.3333, 0.4308], ["Ga", 0.6667, 0.6667, 0.4308], ["Ga", 0.8333, 1.0, 0.4308], ["Ga", 0.6667, 0.1667, 0.4308], ["Ga", 0.8333, 0.5, 0.4308], ["Ga", 0.0, 0.8333, 0.4308], ["Ga", 1.0, 0.3333, 0.4308], ["N", 0.0, 0.5, 0.4172], ["N", 0.1667, 0.8333, 0.4172], ["N", 0.0, 0.0, 0.4172], ["N", 0.1667, 0.3333, 0.4172], ["N", 0.3333, 0.6667, 0.4172], ["N", 0.3333, 0.1667, 0.4172], ["N", 0.5, 0.5, 0.4172], ["N", 0.6667, 0.8333, 0.4172], ["N", 0.5, 0.0, 0.4172], ["N", 0.6667, 0.3333, 0.4172], ["N", 0.8333, 0.6667, 0.4172], ["N", 0.8333, 0.1667, 0.4172], ["Ga", 0.0, 0.5, 0.3756], ["Ga", 0.1667, 0.8333, 0.3756], ["Ga", 0.0, 0.0, 0.3756], ["Ga", 0.1667, 0.3333, 0.3756], ["Ga", 0.3333, 0.6667, 0.3756], ["Ga", 0.3333, 0.1667, 0.3756], ["Ga", 0.5, 0.5, 0.3756], ["Ga", 0.6667, 0.8333, 0.3756], ["Ga", 0.5, 0.0, 0.3756], ["Ga", 0.6667, 0.3333, 0.3756], ["Ga", 0.8333, 0.6667, 0.3756], ["Ga", 0.8333, 0.1667, 0.3756], ["N", 0.1667, 0.6667, 0.362], ["N", 0.3333, 1.0, 0.362], ["N", 0.1667, 0.1667, 0.362], ["N", 0.3333, 0.5, 0.362], ["N", 0.5, 0.8333, 0.362], ["N", 0.5, 0.3333, 0.362], ["N", 0.6667, 0.6667, 0.362], ["N", 0.8333, 1.0, 0.362], ["N", 0.6667, 0.1667, 0.362], ["N", 0.8333, 0.5, 0.362], ["N", 0.0, 0.8333, 0.362], ["N", 1.0, 0.3333, 0.362], ["H", 0.3333, 1.0, 0.3403], ["H", 0.1667, 0.1667, 0.3403], ["H", 0.3333, 0.5, 0.3403], ["H", 0.5, 0.8333, 0.3403], ["H", 0.6667, 0.6667, 0.3403], ["H", 0.6667, 0.1667, 0.3403], ["H", 0.8333, 0.5, 0.3403], ["H", 0.0, 0.8333, 0.3403], ["H", 1.0, 0.3333, 0.3403], ["Ga", 0.0009, 0.5018, 0.0003], ["Ga", 0.1668, 0.8335, 0.9984], ["Ga", 0.0049, 0.0033, 1.0], ["Ga", 0.1672, 0.3352, 0.9991], ["Ga", 0.3311, 0.668, 0.0008], ["Ga", 0.3357, 0.1721, 0.9975], ["Ga", 0.5019, 0.4976, 0.9994], ["Ga", 0.6669, 0.833, 0.0019], ["Ga", 0.5008, 0.0017, 0.0068], ["Ga", 0.668, 0.3382, 0.998], ["Ga", 0.8372, 0.6703, 0.9988], ["Ga", 0.8363, 0.1709, 0.9996], ["N", 0.1664, 0.6686, 0.014], ["N", 0.3332, 0.003, 0.0125], ["N", 0.1704, 0.1702, 0.0134], ["N", 0.3354, 0.5019, 0.013], ["N", 0.499, 0.8341, 0.0149], ["N", 0.5015, 0.3329, 0.0134], ["N", 0.6686, 0.6658, 0.0135], ["N", 0.8356, 0.0024, 0.0133], ["N", 0.6681, 0.1707, 0.013], ["N", 0.8344, 0.5016, 0.0132], ["N", 0.0032, 0.8363, 0.0136], ["N", 0.0018, 0.3363, 0.0139], ["Ga", 0.1661, 0.6669, 0.0551], ["Ga", 0.3309, 0.0006, 0.0551], ["Ga", 0.1674, 0.1675, 0.0546], ["Ga", 0.3335, 0.4995, 0.0547], ["Ga", 0.4996, 0.8319, 0.0564], ["Ga", 0.5001, 0.3332, 0.0546], ["Ga", 0.6672, 0.6655, 0.0549], ["Ga", 0.8345, 0.0008, 0.0549], ["Ga", 0.6689, 0.1696, 0.0554], ["Ga", 0.8335, 0.5006, 0.0546], ["Ga", 1.0, 0.8334, 0.0547], ["Ga", 0.0011, 0.3343, 0.055], ["N", 0.0, 0.5, 0.0688], ["N", 0.1667, 0.8333, 0.0688], ["N", 0.0, 0.0, 0.0688], ["N", 0.1667, 0.3333, 0.0688], ["N", 0.3333, 0.6667, 0.0688], ["N", 0.3333, 0.1667, 0.0688], ["N", 0.5, 0.5, 0.0688], ["N", 0.6667, 0.8333, 0.0688], ["N", 0.5, 0.0, 0.0688], ["N", 0.6667, 0.3333, 0.0688], ["N", 0.8333, 0.6667, 0.0688], ["N", 0.8333, 0.1667, 0.0688], ["Ga", 0.0, 0.5, 0.1104], ["Ga", 0.1667, 0.8333, 0.1104], ["Ga", 0.0, 0.0, 0.1104], ["Ga", 0.1667, 0.3333, 0.1104], ["Ga", 0.3333, 0.6667, 0.1104], ["Ga", 0.3333, 0.1667, 0.1104], ["Ga", 0.5, 0.5, 0.1104], ["Ga", 0.6667, 0.8333, 0.1104], ["Ga", 0.5, 0.0, 0.1104], ["Ga", 0.6667, 0.3333, 0.1104], ["Ga", 0.8333, 0.6667, 0.1104], ["Ga", 0.8333, 0.1667, 0.1104], ["N", 0.1667, 0.6667, 0.124], ["N", 0.3333, 1.0, 0.124], ["N", 0.1667, 0.1667, 0.124], ["N", 0.3333, 0.5, 0.124], ["N", 0.5, 0.8333, 0.124], ["N", 0.5, 0.3333, 0.124], ["N", 0.6667, 0.6667, 0.124], ["N", 0.8333, 1.0, 0.124], ["N", 0.6667, 0.1667, 0.124], ["N", 0.8333, 0.5, 0.124], ["N", 0.0, 0.8333, 0.124], ["N", 1.0, 0.3333, 0.124], ["Ga", 0.1667, 0.6667, 0.1656], ["Ga", 0.3333, 1.0, 0.1656], ["Ga", 0.1667, 0.1667, 0.1656], ["Ga", 0.3333, 0.5, 0.1656], ["Ga", 0.5, 0.8333, 0.1656], ["Ga", 0.5, 0.3333, 0.1656], ["Ga", 0.6667, 0.6667, 0.1656], ["Ga", 0.8333, 1.0, 0.1656], ["Ga", 0.6667, 0.1667, 0.1656], ["Ga", 0.8333, 0.5, 0.1656], ["Ga", 0.0, 0.8333, 0.1656], ["Ga", 1.0, 0.3333, 0.1656], ["N", 0.0, 0.5, 0.1792], ["N", 0.1667, 0.8333, 0.1792], ["N", 0.0, 0.0, 0.1792], ["N", 0.1667, 0.3333, 0.1792], ["N", 0.3333, 0.6667, 0.1792], ["N", 0.3333, 0.1667, 0.1792], ["N", 0.5, 0.5, 0.1792], ["N", 0.6667, 0.8333, 0.1792], ["N", 0.5, 0.0, 0.1792], ["N", 0.6667, 0.3333, 0.1792], ["N", 0.8333, 0.6667, 0.1792], ["N", 0.8333, 0.1667, 0.1792], ["Ga", 0.0, 0.5, 0.2208], ["Ga", 0.1667, 0.8333, 0.2208], ["Ga", 0.0, 0.0, 0.2208], ["Ga", 0.1667, 0.3333, 0.2208], ["Ga", 0.3333, 0.6667, 0.2208], ["Ga", 0.3333, 0.1667, 0.2208], ["Ga", 0.5, 0.5, 0.2208], ["Ga", 0.6667, 0.8333, 0.2208], ["Ga", 0.5, 0.0, 0.2208], ["Ga", 0.6667, 0.3333, 0.2208], ["Ga", 0.8333, 0.6667, 0.2208], ["Ga", 0.8333, 0.1667, 0.2208], ["N", 0.1667, 0.6667, 0.2345], ["N", 0.3333, 1.0, 0.2345], ["N", 0.1667, 0.1667, 0.2345], ["N", 0.3333, 0.5, 0.2345], ["N", 0.5, 0.8333, 0.2345], ["N", 0.5, 0.3333, 0.2345], ["N", 0.6667, 0.6667, 0.2345], ["N", 0.8333, 1.0, 0.2345], ["N", 0.6667, 0.1667, 0.2345], ["N", 0.8333, 0.5, 0.2345], ["N", 0.0, 0.8333, 0.2345], ["N", 1.0, 0.3333, 0.2345], ["H", 0.3333, 1.0, 0.2561], ["H", 0.1667, 0.1667, 0.2561], ["H", 0.3333, 0.5, 0.2561], ["H", 0.5, 0.8333, 0.2561], ["H", 0.6667, 0.6667, 0.2561], ["H", 0.6667, 0.1667, 0.2561], ["H", 0.8333, 0.5, 0.2561], ["H", 0.0, 0.8333, 0.2561], ["H", 1.0, 0.3333, 0.2561], ["O", 0.9892, 0.1674, 0.9115], ["O", 0.8315, 0.6617, 0.6357], ["Sc", 0.7023, 0.3233, 0.8825], ["O", 0.0511, 0.0527, 0.8439], ["O", 0.9071, 0.1849, 0.7428], ["Sc", 0.0744, 0.3352, 0.7187], ["Sc", 0.4916, 0.6877, 0.7298], ["O", 0.007, 0.504, 0.9603], ["O", 0.1846, 0.854, 0.6341], ["O", 0.3744, 0.0041, 0.7931], ["Sc", 0.4918, 0.6587, 0.9457], ["O", 0.0257, 0.4788, 0.7374], ["O", 0.8381, 0.1799, 0.9611], ["O", 0.968, 0.9626, 0.7413], ["Sc", 0.013, 0.8531, 0.7125], ["Sc", 0.0712, 0.7569, 0.8711], ["Ca", 0.1979, 0.5065, 0.7831], ["Sc", 0.6647, 0.1511, 0.6598], ["O", 0.3316, 0.6766, 0.9616], ["O", 0.1572, 0.3311, 0.6368], ["O", 0.9726, 0.4798, 0.6346], ["O", 0.5081, 0.2015, 0.8991], ["O", 0.9665, 0.5211, 0.7926], ["O", 0.0376, 0.6988, 0.9122], ["O", 0.6676, 0.0013, 0.6833], ["O", 0.0051, 0.1848, 0.6873], ["Sc", 0.3138, 0.9835, 0.6635], ["O", 0.1754, 0.3832, 0.8594], ["Sc", 0.6925, 0.695, 0.8821], ["O", 0.1624, 0.9965, 0.6869], ["Sc", 0.013, 0.1156, 0.7704], ["O", 0.5019, 0.0678, 0.7423], ["Sc", 0.8297, 0.8331, 0.6513], ["O", 0.7953, 0.6429, 0.7975], ["Sc", 0.1494, 0.1492, 0.6641], ["O", 0.9949, 0.0034, 0.6356], ["Sc", 0.3455, 0.8984, 0.7565], ["O", 0.6704, 0.3593, 0.9593], ["O", 0.1575, 0.491, 0.6863], ["Sc", 0.5649, 0.2397, 0.7177], ["O", 0.8594, 0.968, 0.7963], ["Sc", 0.5095, 0.3416, 0.9327], ["O", 0.8818, 0.7113, 0.8563], ["Sc", 0.9627, 0.0113, 0.8841], ["Sc", 0.3347, 0.4959, 0.6622], ["Sc", 0.5518, 0.1826, 0.7795], ["O", 0.3373, 0.2211, 0.8439], ["Sc", 0.8586, 0.5447, 0.8291], ["O", 0.6795, 0.4113, 0.8468], ["O", 0.4665, 0.66, 0.6881], ["O", 0.6572, 0.3308, 0.6357], ["Sc", 0.9892, 0.3251, 0.9371], ["O", 0.5155, 0.6654, 0.9054], ["O", 0.3464, 0.662, 0.6361], ["Sc", 0.4997, 0.408, 0.8322], ["Sc", 0.2317, 0.0178, 0.8187], ["O", 0.7296, 0.348, 0.7484], ["O", 0.2008, 0.3513, 0.75], ["O", 0.8327, 0.2675, 0.86], ["O", 0.3142, 0.816, 0.6858], ["Sc", 0.3423, 0.4835, 0.8867], ["O", 0.1737, 0.5104, 0.9097], ["O", 0.3324, 0.3146, 0.9072], ["O", 0.3225, 0.3244, 0.681], ["O", 0.8631, 0.6809, 0.9602], ["Sc", 0.8326, 0.5127, 0.9358], ["Sc", 0.8597, 0.4867, 0.7163], ["Ca", 0.1556, 0.6643, 0.6529], ["Sc", 0.8146, 0.493, 0.657], ["O", 0.4736, 0.3049, 0.7427], ["O", 0.0181, 0.2735, 0.7996], ["O", 0.3229, 0.1589, 0.6377], ["O", 0.6759, 0.4377, 0.6913], ["O", 0.5139, 0.547, 0.8601], ["O", 0.9993, 0.6469, 0.6917], ["Sc", 0.3514, 0.334, 0.77], ["Sc", 0.171, 0.2629, 0.8269], ["O", 0.0614, 0.8407, 0.8069], ["O", 0.5431, 0.5787, 0.7566], ["O", 0.7182, 0.1901, 0.7951], ["O", 0.853, 0.8431, 0.9103], ["O", 0.0158, 0.0061, 0.9606], ["Sc", 0.0196, 0.4145, 0.8749], ["Sc", 0.4855, 0.3282, 0.6607], ["O", 0.1981, 0.1522, 0.7901], ["O", 0.8771, 0.3865, 0.9098], ["O", 0.34, 0.191, 0.9586], ["O", 0.1475, 0.3217, 0.9603], ["Sc", 0.9894, 0.6968, 0.7749], ["O", 0.2403, 0.9418, 0.8589], ["Sc", 0.9848, 0.3198, 0.6579], ["O", 0.1353, 0.0198, 0.9064], ["Sc", 0.6599, 0.4916, 0.7626], ["O", 0.1677, 0.8242, 0.9597], ["O", 0.6576, 0.8651, 0.7354], ["O", 0.4935, 0.1562, 0.6799], ["Ca", 0.8137, 0.9881, 0.9403], ["O", 0.6587, 0.8264, 0.6357], ["O", 0.7797, 0.8864, 0.8586], ["Sc", 0.5072, 0.8269, 0.6629], ["Sc", 0.8801, 0.3185, 0.7718], ["Sc", 0.1683, 0.6559, 0.9379], ["O", 0.4819, 0.4793, 0.6366], ["O", 0.853, 0.8591, 0.6917], ["Sc", 0.8966, 0.8613, 0.8264], ["O", 0.8259, 0.1783, 0.6345], ["O", 0.3276, 0.7038, 0.7479], ["O", 0.3355, 0.4271, 0.8065], ["O", 0.4971, 0.9893, 0.6373], ["Ca", 0.766, 0.7973, 0.7639], ["Sc", 0.1752, 0.1838, 0.9364], ["Sc", 0.3184, 0.1249, 0.882], ["O", 0.8362, 0.3323, 0.6835], ["Ca", 0.8072, 0.1078, 0.8271], ["O", 0.6421, 0.8251, 0.9637], ["Sc", 0.815, 0.0085, 0.7112], ["Sc", 0.0154, 0.8452, 0.9367], ["O", 0.8485, 0.6418, 0.7418], ["Sc", 0.1798, 0.6637, 0.7142], ["O", 0.6857, 0.486, 0.9077], ["O", 0.03, 0.5781, 0.8539], ["O", 0.5412, 0.3529, 0.7938], ["O", 0.1445, 0.8033, 0.7423], ["O", 0.4998, 0.4949, 0.9601]]}, "definitions": "The barrier for holes is the channel's valence edge less the insulator's, and that for electrons is the insulator's conduction edge less the channel's. By our own rule, the glass's valence edge passes over one filled level for every 20 anions, which in oxides usually puts it 0.2 to 0.7 eV under the highest, and with nitrogen can put it further. Its conduction edge passes over up to as many empty levels that are spread over fewer than ten atoms.", "run_times": ["r²SCAN and HSE06 on the channel's crystal (4 atoms): 11 s on 16 vCPUs (Intel Xeon).", "melt, quench and vibrations of the glass with PET-MAD, 6 runs (108 atoms): 1,963 to 2,852 s each on 4 vCPUs (AMD EPYC).", "r²SCAN relaxation of the glass in the DFT code, 6 runs (108 atoms): 158 to 622 s each on 16 vCPUs (AMD EPYC, Intel Xeon).", "levels of the glass in the DFT code, once with HSE06 and twice with dielectric-dependent PBE0, 6 runs (108 atoms): 505 to 975 s each on 16 vCPUs (AMD EPYC, Intel Xeon).", "melt and quench of the insulator on the channel with PET-MAD, 10 runs (292 atoms): 872 to 2,027 s each on 16 vCPUs (AMD EPYC, Intel Xeon).", "r²SCAN relaxation of the stack in the DFT code, 10 runs (382 atoms): 420 to 1,007 s each on 16 vCPUs (Intel Xeon)."]}